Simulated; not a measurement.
{"property": "migration barrier of a dopant or an impurity", "host": "GaAs", "host_structure": "zinc-blende", "guest": "N", "defect": "interstitial N", "charge": -1, "unpaired_electrons": 0, "choice_of_charge": "A rough first look in r²SCAN tried the charges +3, +1, 0 and −1, and set aside +3, for which it had no lowest form that held its carriers. This one was taken as the lowest of the rest over part of the gap. It needn't be the stable one at a given Fermi level.", "definition": "The highest point of the lowest path that was found on which the guest can travel without end in at least one direction, counted from the defect's lowest form (a form is a relaxed local minimum), at a fixed charge and spin. As for diffusion in equilibrium, the path needn't pass through that form, though a guest that starts there has to get out of it first. The guest may take a host atom's site while that atom stays beside it (within 3.3 Å for the lowest form, unless the path has a lower one, and about 4.7 Å on the way, or 0.3 Å more in the larger cell). It leaves out the energy to form the defect, and any trapping at others.", "method": "Plane-wave PAW DFT in our DFT code, on the host's r²SCAN lattice, with the supercell fixed and all atoms free. Forms were relaxed from many starts and joined by climbing-image elastic bands, in r²SCAN at 420 eV, in 64 sites with 2×2×2 k-points. The search then went on from its low forms and hops in 216 sites with one mean-value k-point. In all it took 98 relaxations and 73 bands in r²SCAN. r²SCAN's barrier is from single points on the deciding structures, at 520 eV with 2×2×2 k-points. HSE06's adds to each of those the change from r²SCAN to HSE06 in the 64-site cell, where both relaxed the forms and the bands. HSE06 had no search of its own. The barrier has no spin polarisation. Single points at 420 eV, with the searches' k-points, then tested the lowest form and the highest saddle against r²SCAN's triplet and, if that lay under 2.5 eV above, against a start with opposite spins. Warnings about magnetism can come from those. A charged cell has a uniform background, and no correction, which would nearly cancel in a barrier. There is no zero-point, thermal, spin–orbit or added dispersion term.", "known_errors": "Against measured barriers of interstitials, r²SCAN missed 13 in covalent semiconductors, mostly silicon, by 0.11 eV on average (at worst 0.75 too low); 5 of H, Li and He in TiO₂, SnO₂ and In₂O₃ by 0.42 eV on average (at worst 1.15 too low); and 10 loosely measured ones, most in nitrides, by 0.43 eV on average (at worst 1.15 too low). HSE06 did about as well. None was of a halogen or in HfO₂, ZrO₂ or Al₂O₃, and a measured barrier can include trapping or be along a harder direction. The search can miss a lower form or path. A second one, with other random starts and twice the effort, moved 3 of 97 barriers by over 0.1 eV. VASP, on the same structures, came within 0.02 eV of 18 r²SCAN barriers of closed-shell defects in hosts with a gap, on average, and 0.11 at worst.", "migration_barrier_eV": {"r2SCAN": 1.61, "HSE06": 1.73}, "r2SCAN_barrier_is_for_travel": "in all three dimensions", "directions": {"about": "These are r²SCAN's as relaxed, and those by extent count from form A. Directions and planes are in the conventional cell, and stand for their equivalents, which together may span more dimensions than one path does. All but the lowest had a lighter search, and so are upper bounds.", "r2SCAN_barriers_by_extent_of_travel_eV": {"in all three dimensions": 1.5}}, "path": {"about": "Structures and energies here are r²SCAN's as relaxed, before the final single points, and energies count from form A. A letter stands for all of a form's copies by symmetry, and a hop may be taken either way. Up to five of the lowest forms are listed, with those on the path. Other atoms than those named may lie well off their sites.", "forms": {"A": {"r2SCAN_energy_eV": 0.0, "is": "N between the sites. Nearest to the guest are 1 As at 1.84 Å and 2 Ga at 1.85 to 1.89 Å."}, "B": {"r2SCAN_energy_eV": 0.27, "is": "N between the sites. Nearest to the guest are 1 As at 1.80 Å and 2 Ga at 1.87 to 1.97 Å."}, "C": {"r2SCAN_energy_eV": 1.47, "is": "N between the sites. Nearest to the guest are 2 As at 1.85 to 1.89 Å and 1 Ga at 1.90 Å."}}, "hops": [{"hop": 1, "between": ["A", "A"], "largest_moves": "N by 2.8 Å", "r2SCAN_energies_along_it_eV": [-0.02, 0.07, 0.33, 0.46, 1.5, 0.48, 0.36, 0.35, 0.12, 0.0], "is_the_highest": true}, {"hop": 2, "between": ["A", "A"], "largest_moves": "As by 1.1 Å", "r2SCAN_energies_along_it_eV": [-0.02, 0.07, 0.27, 0.07, -0.02]}], "a_sequence_of_hops_that_repeats": [1, 2], "at_the_highest_saddle": "Nearest to the guest are 1 Ga at 1.80 Å and 2 As at 2.08 to 2.09 Å."}, "r2SCAN_as_relaxed_by_sites_in_the_supercell_eV": {"64": 1.6, "216": 1.5, "64, for the larger cell's form and saddle": 1.63}, "structures": {"about": "The cells are the host's r²SCAN ones. The atoms are those within 4.5 Å of the guest, in Å from it, as r²SCAN relaxed them. The saddle needn't lie beside the lowest form.", "space_group": "F-43m (216)", "conventional_cell_ang": [[5.667, 0.0, 0.0], [0.0, 5.667, 0.0], [0.0, 0.0, 5.667]], "supercell_ang": [[0.0, 0.0, 17.001], [17.001, 0.0, 0.0], [0.0, 17.001, 0.0]], "lowest_form": ["N 0.00 0.00 0.00", "As 1.76 -0.39 0.39", "Ga -0.50 1.26 -1.26", "Ga -0.60 -1.27 1.27", "As -1.79 -0.04 -2.87", "As -1.79 2.87 0.04", "As -1.81 -2.92 -0.02", "As -1.81 0.03 2.92", "Ga 2.75 -1.45 -1.48", "Ga 2.75 1.48 1.45", "Ga -3.18 -1.46 -1.44", "Ga -3.18 1.44 1.46", "As 1.08 2.67 -2.67", "As 1.00 -2.74 2.74", "As 1.15 -2.80 -2.79", "As 1.15 2.79 2.81", "Ga -0.29 -1.43 -4.22", "Ga -0.29 4.22 1.43", "Ga -0.28 -4.25 -1.39", "Ga -0.28 1.40 4.25"], "highest_saddle": ["N 0.00 0.00 0.00", "Ga 0.00 0.00 -1.80", "As 1.46 -1.48 0.17", "As -1.48 1.46 0.17", "Ga 2.85 -0.07 1.51", "Ga -0.07 2.85 1.51", "Ga 0.04 -2.88 1.51", "Ga -2.88 0.04 1.51", "As 1.40 1.40 2.86", "As -1.42 -1.42 2.86", "As 1.47 1.47 -2.95", "As -1.49 -1.49 -2.94", "Ga 2.79 2.79 -1.35", "Ga -2.82 -2.82 -1.34", "Ga 2.82 -2.85 -1.31", "Ga -2.85 2.82 -1.31", "Ga -0.01 -0.01 4.28", "As 4.22 1.38 0.06", "As 1.38 4.22 0.06", "As -1.41 -4.25 0.06", "As -4.25 -1.40 0.06"]}, "warnings_in_any_run_including_those_set_aside": {"cutoff_below_recommended": "The cutoff of 420 eV is below the recommended 500 eV.", "lost_moment": "An atom or the cell lost its initial magnetic moment.", "barrier_in_doubt": "The path is highest at an end point, so it has no barrier, to the accuracy of force_tolerance.", "neb_end_point": "The last end point is at least 0.140 eV higher than another geometry on the same side of the energy maximum, so the barrier from this end point is underestimated."}, "run_times": ["a first look at one charge, with several r²SCAN relaxations side by side, in our DFT code (65 atoms): 1,534 s on 16 vCPUs (AMD EPYC).", "a stretch of the search, which is many r²SCAN relaxations and elastic bands, in our DFT code, 6 runs (65 atoms): 4,142 to 6,504 s each on 16 vCPUs (AMD EPYC).", "r²SCAN single point, in our DFT code, 2 runs (65 atoms): 73 to 84 s each on 16 vCPUs (AMD EPYC).", "a stretch of the search, which is many r²SCAN relaxations and elastic bands, in our DFT code, 3 runs (217 atoms): 6,879 to 6,992 s each on 32 vCPUs (AMD EPYC).", "r²SCAN single point, at the higher cutoff and on the finer mesh, in our DFT code, 3 runs (217 atoms): 591 to 775 s each on 16 vCPUs (AMD EPYC).", "relaxations in r²SCAN and then in HSE06, in our DFT code (65 atoms): 513 s on 16 vCPUs (AMD EPYC).", "elastic bands in r²SCAN and then in HSE06, with their ends' relaxations, in our DFT code, 2 runs (65 atoms): 2,265 to 2,719 s each on 16 vCPUs (AMD EPYC).", "elastic bands in r²SCAN and then in HSE06, with their ends' relaxations, in our DFT code (65 atoms): 1,358 s on 32 vCPUs (AMD EPYC).", "HSE06 single point, in our DFT code (65 atoms): 260 s on 16 vCPUs (AMD EPYC).", "r²SCAN single points that test a closed shell against spin-polarised states, in our DFT code (217 atoms): 802 s on 32 vCPUs (AMD EPYC).", "r²SCAN and HSE06 single points that test a closed shell against spin-polarised states, in our DFT code, 2 runs (65 atoms): 1,876 to 1,936 s each on 16 vCPUs (AMD EPYC)."]}